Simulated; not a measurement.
{"formula": "Li3US4", "space_group": "I4/mmm", "property": "band gap", "method": {"name": "HSE06, without phonons or spin–orbit coupling", "program": "dft", "known_error": "We have no test on such magnets, and in our tests on four magnetic dioxides of actinides HSE06 missed the measured gap by 0.3 eV on average."}, "notes": ["Whether the gap is direct is judged in the zone of the magnetic cell, which is twice as large as the crystal's primitive cell and folds its bands.", "Spin–orbit coupling, which is left out, splits a partly filled f shell, and may change this gap markedly.", "The remaining notes are on the crystal's structure and ground state.", "A partly filled 5f shell has several states in r²SCAN, and a calculation can end in one that is up to 0.1 eV per atom above the lowest, with another gap and another ranking of the magnetic orders.", "The ground state's moments on uranium are the spins alone, without the orbital moments that spin–orbit coupling brings. The real moments on uranium, and their order, may be quite different, or they may vanish.", "r²SCAN puts the filled 5f levels of uranium too high and the empty ones too low, so the real gap may be much wider than r²SCAN's.", "r²SCAN can choose the wrong magnetic order, or give one to a crystal that really has none."], "caution": "The crystal's structure or ground state is in some doubt; see the notes after the results.", "values": {"band_gap_eV": 2.11, "gap_type": "indirect", "least_direct_gap_eV": 2.24, "band_gap_with_spin_orbit_eV": null}, "structure": {"cell": {"a": 5.353, "c": 10.463}, "sites": [["Li", "2a", 0, 0, 0], ["Li", "4d", 0, 0.5, 0.25], ["U", "2b", 0, 0, 0.5], ["S", "4c", 0, 0.5, 0], ["S", "4e", 0, 0, 0.2611]], "relaxed_in": "r²SCAN", "starting_structure": "a calculated one from the Alexandria database"}, "ground_state": {"method": "r²SCAN", "program": "dft", "energy_above_hull_meV_per_atom": 12, "band_gap_eV": 1.11, "band_gap_with_spin_orbit_eV": 0.76, "magnetic_order": "antiferromagnetic"}, "notes_on_the_results": {"notes": ["HSE06 with spin–orbit coupling isn't set up here for magnets. The change that the coupling makes in r²SCAN would leave a gap of 1.76 eV, but what it does to this partly filled shell there needn't hold in HSE06.", "The remaining notes are on the crystal's structure and ground state.", "The crystal lies 12 meV per atom above another structure of this formula, one built by analogy with a form of K₃US₄, in space group P2/c."]}, "run_times": {"this_property": ["HSE06 single point with band energies, 2 runs (16 atoms, 36 k-points, bands at 5 k-points, spin-polarised): 3.4 to 3.8 min each on 16 vCPUs (AMD EPYC).", "PBEsol+U single point, 2 runs (16 atoms, 8 k-points, spin-polarised): 6 s each on 4 vCPUs (AMD EPYC).", "PBEsol+U search for the lowest filling of the orbitals (16 atoms, 8 k-points, spin-polarised, light settings): 7 s on 4 vCPUs (AMD EPYC).", "Together these used 2.0 vCPU-hours."]}}